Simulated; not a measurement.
{"step": "Si–H + H′₂ → Si–H′ + HH′", "site": "a dangling bond on Si, backed by three Si", "place": "0.6 Å into the Si from interface 1, the upper (001) face of Si under HfO₂", "stack": "HfO₂ on Si(001)", "series": ["a molecule that takes the H off one passivated site (at H111, a dangling bond on Si, backed by three Si) in a stack of HfO₂ on Si(001), by the molecule", "the step X–H + H′₂ → X–H′ + HH′ (X is the site's own atom), at the dangling bonds in a stack of HfO₂ on Si(001)"], "model": "The clean cell has 237 atoms and is 10.9 × 10.9 Å in the plane. It repeats 17 Å of Si and 14 Å of amorphous HfO₂, with no vacuum. The cell is a periodic stack of 17 Å of Si(001), at its own r²SCAN lattice in the plane, and 14 Å of amorphous HfO₂, of about 10.0 g/cm³. The channel's two faces have 24 Si–O and 4 Si–H bonds, and 2 Si–Si between their own atoms. The film has just enough oxygen to close every shell. The learned potentials NEP89 and PET-MAD melted the film and cooled it over about 160 ps, with restraints that kept the faces' chosen bonds, the layers and a small dipole, and kept it from crystallising. It was chosen from several such quenches for a clean gap and a weak field in the channel, in r²SCAN. r²SCAN made and undid 24 defects in it, to let it settle, and relaxed its atoms and its period. A real interface has many local structures, and this is only one model.", "method": "Plane-wave PAW DFT in our DFT code, with waves that fade out about a cutoff of 510 eV and end at 561, the one k-point (¼, ¼, ¼) and 0.01 eV of Gaussian smearing. A model of springs sketched routes for this step, with its possible partners and the sides from which they meet. A learned potential followed those, and proposed 3 routes. The meta-GGA r²SCAN took a single point at each one's top, and relaxed the ends of each, with all atoms free in a fixed lattice. It ran a climbing-image nudged elastic band of five inner images on 3 of them, and the one with about the lowest top is given, with a preference for the named bonds and for low ends. The screened hybrid HSE06 then relaxed that route's ends and band again. The values in the double range-separated hybrid HISS are single points on HSE06's structures. The values in r²SCAN+rVV10 and the GGA RPBE are single points on r²SCAN's structures. The periodic images of each stage's fitted dipole are removed by this study's own model of layered dielectrics. Every functional's start, top and end were solved with a search for lower electronic states. This is one step at one site of one model, and another mechanism can be lower. The energies have no vibrations, tunnelling or temperature.", "known_errors": "Against 10 measured activation energies of H₂'s reaction with dangling bonds and of the H's loss, with zero-point terms, HSE06 was 0.35 eV off on average (16% of their size). That missed our marks, but beat predicting no change between like cases. The others' mean misses were: HISS 0.36 eV (17%), r²SCAN 0.39 eV (18%). At the Si and Ge of a channel, its barriers counted from H₂ in the gas were on average 0.33 eV too low (21%), and its energies to free an H atom 0.48 eV too high (18%). Some of the measured barriers count from H₂ dissolved in the oxide, which could move that first error by 0.1 eV (6%) either way. Those are all in Si, SiGe, SiC or SiO₂, and no other material's, passivant's or step's energy was checked. In 162 cases drawn at random, a wider search from another seed found a top over 0.1 eV lower in r²SCAN for 11, by up to 1.05 eV (65% of its barrier). In 124 cases, VASP's r²SCAN barrier on the same structures differed by 0.01 eV on average (0.9%).", "notes": ["In HSE06 and r²SCAN the program warned that an end may lie above its minimum, which would make the barrier from it too low.", "In HSE06 the path passes a well of at least 0.92 eV, so it is more than one step, and only one of its tops was climbed.", "In r²SCAN the path passes a well of at least 0.59 eV, so it is more than one step, and only one of its tops was climbed."], "conventions": "The reaction energy is the end's less the start's. Each is this route's own local minimum, with the reactants or the products side by side, and their lowest form can lie well under it. Atoms keep their numbers in the clean stack, but for added ones and the site's own H, which follow those, and z runs across the layers. Each near atom is given in one periodic image, so a bond may cross the cell's edge. An IAO charge is an atom's charge in our DFT code's intrinsic atomic orbitals.", "bonds_in_HSE06": {"broken": ["Si100–H238", "Hf182–H239", "H239–H240"], "formed": ["Si100–H239", "H238–H240"]}, "barrier_eV": {"HSE06": 2.26, "HISS": 2.45, "r²SCAN": 2.19, "r²SCAN+rVV10": 2.17, "RPBE": 2.05}, "reverse_barrier_eV": {"HSE06": 2.17, "HISS": 2.35, "r²SCAN": 2.08, "r²SCAN+rVV10": 2.06, "RPBE": 2.01}, "reaction_energy_eV": {"HSE06": 0.09, "HISS": 0.11, "r²SCAN": 0.1, "r²SCAN+rVV10": 0.11, "RPBE": 0.04}, "eV over the neutral passivated site alone and H₂ in the gas": {"start": {"HSE06": 0.37, "HISS": 0.32, "r²SCAN": 0.3, "r²SCAN+rVV10": 0.19, "RPBE": 0.71}, "top": {"HSE06": 2.63, "HISS": 2.77, "r²SCAN": 2.49, "r²SCAN+rVV10": 2.36, "RPBE": 2.75}, "end": {"HSE06": 0.46, "HISS": 0.42, "r²SCAN": 0.41, "r²SCAN+rVV10": 0.3, "RPBE": 0.75}}, "agreement_of_the_functionals": {"spread_of_the_barrier": "0.40 eV, or 18% of HSE06's barrier", "all_give_the_reaction_energy_one_sign": true}, "paths": {"HSE06": {"distance_along_it_angstrom": [0.0, 2.24, 3.83, 5.96, 8.9, 11.54, 14.87], "uncorrected_energy_eV": [0.0, 0.1, 0.2, 2.26, 0.07, 0.98, 0.09], "lengths_angstrom": {"Si100–H238": [1.48, 1.48, 1.47, 1.89, 3.52, 2.92, 2.48], "Si100–H239": [3.15, 2.76, 2.88, 1.71, 1.48, 1.48, 1.48], "Hf182–H239": [2.4, 3.32, 3.75, 3.79, 3.62, 3.55, 3.6], "H238–H240": [1.89, 2.48, 1.96, 1.16, 0.75, 0.75, 0.75], "H239–H240": [0.75, 0.74, 0.74, 0.95, 2.38, 2.02, 2.54]}}, "r²SCAN": {"distance_along_it_angstrom": [0.0, 2.16, 3.48, 6.03, 8.99, 12.57, 15.07], "uncorrected_energy_eV": [0.0, 0.1, 0.15, 2.19, 0.06, 0.66, 0.1], "lengths_angstrom": {"Si100–H238": [1.48, 1.47, 1.47, 1.9, 3.61, 2.88, 2.5], "Si100–H239": [3.15, 2.89, 3.18, 1.71, 1.48, 1.47, 1.48], "Hf182–H239": [2.38, 3.01, 3.69, 3.78, 3.6, 3.51, 3.58], "H238–H240": [1.91, 2.44, 1.93, 1.16, 0.75, 0.75, 0.74], "H239–H240": [0.75, 0.74, 0.74, 0.95, 2.42, 2.1, 2.56]}}}, "hydrogen's_vibrations_in_r²SCAN": {"moving_atoms_with_all_others_held": ["H238", "H239", "H240"], "harmonic_modes_per_cm": {"start": [172, 423, 541, 570, 633, 728, 885, 2198, 4242], "top": ["1394i", 269, 633, 688, 925, 1052, 1307, 1719, 2077], "end": [268, 275, 418, 511, 564, 634, 696, 2229, 4321]}, "zero_point_energy_to_add_eV": {"barrier": {"H": -0.107, "D": -0.076}, "reverse_barrier": {"H": -0.077, "D": -0.055}, "reaction_energy": {"H": -0.03, "D": -0.021}}}, "rates": {"about": "Estimates as (kT/h) exp(−barrier/kT), with any zero-point term above, and with no entropy or tunnelling. They are for atoms that already lie as at that end, so the supply of a reactant isn't in them. A barrier under 0.15 eV has none, nor has a path with no top between its ends, or an end that is held or that lies over a dip. The isotope ratio is from the harmonic partition functions of the modes above. An error of 0.1 eV is a factor of 18 at 125 °C, and of 6 at 400 °C.", "forward at 125 °C": {"log10_per_second": {"HSE06": -14.3, "HISS": -16.7, "r²SCAN": -13.4, "r²SCAN+rVV10": -13.2, "RPBE": -11.7}, "spread_in_decades": 5.0, "rate_over_that_with_D_for_every_moving_H": 3.7}, "forward at 400 °C": {"log10_per_second": {"HSE06": -3.0, "HISS": -4.4, "r²SCAN": -2.4, "r²SCAN+rVV10": -2.3, "RPBE": -1.4}, "spread_in_decades": 3.0, "rate_over_that_with_D_for_every_moving_H": 2.6}, "reverse at 125 °C": {"log10_per_second": {"HSE06": -13.6, "HISS": -15.9, "r²SCAN": -12.4, "r²SCAN+rVV10": -12.2, "RPBE": -11.5}, "spread_in_decades": 4.4, "rate_over_that_with_D_for_every_moving_H": 3.2}, "reverse at 400 °C": {"log10_per_second": {"HSE06": -2.5, "HISS": -3.9, "r²SCAN": -1.8, "r²SCAN+rVV10": -1.7, "RPBE": -1.3}, "spread_in_decades": 2.6, "rate_over_that_with_D_for_every_moving_H": 2.5}}, "electrons_in_HSE06": {"gap of Si, eV": 1.13, "start": {"iao_charges": {"H238": -0.09, "H239": 0.04, "H240": 0.0, "Si100": 0.06}}, "top": {"iao_charges": {"H238": -0.25, "H239": -0.05, "H240": 0.15, "Si100": 0.28}, "localised orbitals over the valence edge of Si": [{"eV": -0.51, "spin": "both", "filling": 1.0, "largest_shares": {"Si99": 0.11, "H238": 0.09, "Si100": 0.09, "Si92": 0.06}}]}, "end": {"iao_charges": {"H238": -0.05, "H239": -0.07, "H240": 0.06, "Si100": 0.05}}}, "ends_in_HSE06": {"start": [{"atom": "H238", "bonds_angstrom": {"Si100": 1.48}}, {"atom": "H239", "bonds_angstrom": {"H240": 0.753, "Hf182": 2.396}, "bond_angles_degrees": [82.7]}, {"atom": "H240", "bonds_angstrom": {"H239": 0.753}}, {"atom": "Si100", "bonds_angstrom": {"H238": 1.48, "Si91": 2.336, "Si92": 2.364, "Si99": 2.432}, "bond_angles_degrees": [104.2, 107.1, 108.9, 111.0, 112.8, 112.9]}], "end": [{"atom": "H238", "bonds_angstrom": {"H240": 0.746}}, {"atom": "H239", "bonds_angstrom": {"Si100": 1.476}}, {"atom": "H240", "bonds_angstrom": {"H238": 0.746}}, {"atom": "Si100", "bonds_angstrom": {"H239": 1.476, "Si92": 2.348, "Si91": 2.352, "Si99": 2.42}, "bond_angles_degrees": [107.9, 107.9, 108.1, 108.8, 110.6, 113.4]}]}, "near_atoms_in_HSE06_angstrom": {"start": {"H240": [0.11, -1.84, 0.91], "H239": [0.0, -2.56, 1.12], "H238": [0.23, -0.32, -0.21], "Si100": [-0.02, -0.89, -1.55], "O164": [-0.31, 1.75, 1.4], "O192": [1.95, -0.62, 1.44], "Hf224": [1.7, 1.46, 1.56], "Si91": [-0.9, 0.9, -2.78], "O112": [3.01, 1.38, -0.19], "Si99": [-1.68, -2.66, -1.45], "O157": [-2.76, 0.2, 2.16], "O210": [-0.47, -0.89, 3.46], "O108": [-2.28, 2.76, -0.14], "Si92": [1.92, -1.81, -2.54], "Si97": [-2.56, 2.07, -1.6], "O110": [-2.09, -3.16, 0.03], "Hf182": [1.35, -1.92, 2.99], "O106": [-3.7, 0.96, -0.96], "Hf236": [-3.63, 1.68, 1.16], "O144": [0.49, -4.06, 2.38], "Si96": [-3.42, -1.75, -2.76], "Si83": [-2.21, -0.38, -4.23], "Hf146": [-2.78, -3.7, 1.82], "O105": [2.03, -4.51, -0.61], "O149": [-1.64, -3.26, 3.38], "Si104": [-4.77, -0.18, -1.73], "Si84": [0.65, -3.12, -4.07], "O195": [-4.3, -2.4, 1.72], "O173": [-5.14, 0.43, 1.27], "O214": [2.82, -3.48, 2.91], "Hf138": [1.97, -5.4, 2.1]}, "top, those over 0.1 Å from the start": {"H240": [0.0, 0.0, 0.0], "H239": [-0.72, -0.62, 0.08], "H238": [0.86, 0.56, -0.54], "Si100": [-0.03, -0.83, -1.46], "O192": [1.89, -0.69, 1.4], "O112": [3.16, 1.37, -0.14], "O110": [-2.0, -3.09, 0.09]}, "end, those over 0.1 Å from the start": {"H240": [-2.12, -0.59, 0.47], "H239": [0.34, -0.54, -0.17], "H238": [-2.01, -0.47, -0.25], "O157": [-2.82, 0.24, 2.25], "O144": [0.49, -3.96, 2.35]}}, "other_routes_in_r²SCAN": ["Its top lies 0.69 eV under the given one's, and in it O192–H239 also forms and Si100–H239 doesn't change as named.", "Its top lies 0.00 eV over the given one's."], "run_times": ["r²SCAN relaxation in our DFT code (237 atoms): 120 s on 16 vCPUs (AMD EPYC).", "r²SCAN single point with a search for lower states in our DFT code, 4 runs (237 to 239 atoms): 243 to 785 s each on 16 vCPUs (AMD EPYC, Intel Xeon).", "sketches of the reaction's routes from a model of springs: 3 s on 2 vCPUs (Intel Xeon).", "searches for saddles and their ends with a learned potential, and not DFT (239 atoms): 67 s on one shared H100.", "r²SCAN single point in our DFT code, 3 runs (239 atoms): 74 to 109 s each on 16 vCPUs (AMD EPYC, Intel Xeon).", "r²SCAN relaxation of a reaction's end in our DFT code, 6 runs (239 atoms): 125 to 451 s each on 16 vCPUs (AMD EPYC, Intel Xeon).", "r²SCAN elastic band in our DFT code, 3 runs (239 atoms): 2,844 to 3,689 s each on 16 vCPUs (AMD EPYC, Intel Xeon).", "HSE06 relaxation in our DFT code (237 atoms): 712 s on 16 vCPUs (AMD EPYC).", "HSE06 single point with a search for lower states in our DFT code, 4 runs (237 to 239 atoms): 1,194 to 3,940 s each on 32 vCPUs (AMD EPYC, Intel Xeon).", "HSE06 relaxation of a reaction's end in our DFT code, 2 runs (239 atoms): 1,006 to 1,318 s each on 16 vCPUs (Intel Xeon, Intel Xeon 6975P-C).", "HSE06 elastic band in our DFT code (239 atoms): 4,957 s on 32 vCPUs (AMD EPYC).", "HISS single point with a search for lower states in our DFT code, 4 runs (237 to 239 atoms): 1,365 to 2,577 s each on 32 vCPUs (AMD EPYC, Intel Xeon).", "RPBE single point with a search for lower states in our DFT code, 4 runs (237 to 239 atoms): 220 to 364 s each on 16 vCPUs (AMD EPYC, Intel Xeon, Intel Xeon Platinum 8488C).", "r²SCAN+rVV10 single point with a search for lower states in our DFT code, 4 runs (237 to 239 atoms): 256 to 410 s each on 16 vCPUs (AMD EPYC, Intel Xeon).", "r²SCAN displacements of hydrogen in our DFT code, 3 runs (239 atoms): 825 to 1,120 s each on 16 vCPUs (AMD EPYC 9755, Intel Xeon, Intel Xeon 6975P-C)."]}